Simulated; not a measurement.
{"formula": "Na4Y3ScTe8", "space_group": "R-3m", "property": "relaxed structure and formation energy", "method": {"name": "r²SCAN+rVV10", "program": "dft"}, "notes": ["A learned potential took the relaxation's first steps, and DFT finished it. No distortion of lower symmetry was looked for, except any that an order of spins or orbitals brings, so the crystal may be unstable against one.", "The values with spin–orbit coupling rest on a further run, with no atom moved. All the others leave it out.", "The hull is built from a list of measured and predicted phases of these elements, in the same method. Most of those were relaxed by a learned potential and then loosely by DFT, which in a few left the potential's cell as it was.", "In our tests the cohesive energies of 22 transition metals missed by 0.4 eV per atom on average, and a compound carries its elements' errors in proportion.", "A label such as Na1 counts that element's sites, in the structure's order.", "The formation energy is relative to bcc Na, hcp Y (ferromagnetic in r²SCAN+rVV10, unlike the real metal; the moments lower that metal by about 40 meV per Y atom), hcp Sc (ferromagnetic in r²SCAN+rVV10, unlike the real metal; the moments lower that metal by about 40 meV per Sc atom) and trigonal Te.", "Our list of phases has no other structure of this formula, so none was compared.", "The gap in r²SCAN+rVV10 is typically 20 to 30% too narrow, by our tests.", "With spin–orbit coupling a gap in r²SCAN+rVV10 is usually too narrow, so it needn't be nearer the real one than the gap without."], "caution": "Some of these results are doubtful; see the notes after them.", "values": {"formation_energy_eV_per_atom": -1.529, "energy_above_hull_meV_per_atom": 6, "cohesive_energy_eV_per_atom": 4.14, "band_gap_eV": 1.3, "density_g_per_cm3": 4.85, "volume_Å3_per_atom": 30.47, "magnetic_order": "none", "formation_energy_with_spin_orbit_eV_per_atom": -1.521, "band_gap_with_spin_orbit_eV": 1.01, "dimensions_of_bonding": 3, "is_polar": false, "nearest_neighbours_Å": {"Sc–Te": 2.98, "Y–Te": 3.07, "Na–Te": 3.18}, "neighbours": {"Na1": "6 Te at 3.27 Å [NaTe₆ octahedron, angles 87 to 93°]", "Na2": "6 Te at 3.18 Å [NaTe₆ octahedron, angles 83 to 97°]", "Y": "6 Te at 3.07 Å [YTe₆ octahedron, angles 86 to 94°]", "Sc": "6 Te at 2.98 Å [ScTe₆ octahedron]", "Te1": "3 Y at 3.07 Å and 3 Na at 3.18 Å", "Te2": "1 Sc at 2.98 Å, 2 Y at 3.07 Å and 3 Na (2 at 3.18 and 1 at 3.27 Å)"}, "lowest_mixture_of_other_formulas": [{"formula": "NaYTe2", "space_group": "R-3m", "share_of_atoms": 0.75, "formation_energy_eV_per_atom": -1.577, "structure_is_by_analogy": true}, {"formula": "NaScTe2", "space_group": "R-3m", "share_of_atoms": 0.25, "formation_energy_eV_per_atom": -1.409, "structure_is_by_analogy": true}], "energy_above_that_mixture_meV_per_atom": 6}, "structure": {"cell": {"a": 8.708, "c": 22.271}, "sites": [["Na", "3a", 0, 0, 0], ["Na", "9e", 0.5, 0, 0], ["Y", "9d", 0.5, 0, 0.5], ["Sc", "3b", 0, 0, 0.5], ["Te", "6c", 0, 0, 0.2458], ["Te", "18h", 0.1617, 0.8383, 0.5769]], "relaxed_in": "r²SCAN+rVV10", "before_relaxation": {"source": "a calculated one from the Alexandria database", "space_group": "R-3m", "cell": {"a": 8.77, "c": 22.674}, "sites": [["Na", "3a", 0, 0, 0], ["Na", "9e", 0.5, 0, 0], ["Y", "9d", 0.5, 0, 0.5], ["Sc", "3b", 0, 0, 0.5], ["Te", "6c", 0, 0, 0.2447], ["Te", "18h", 0.1615, 0.8385, 0.5758]]}}, "notes_on_the_results": {"notes": ["Through its 6 Te, Na1 shares edges with 6 Na and 6 Y, and corners with 6 Sc. Through its 6 Te, Na2 shares edges with 6 Na, 4 Y and 2 Sc, and corners with 6 Y. Through its 6 Te, Y shares edges with 6 Na, 4 Y and 2 Sc, and corners with 6 Na. Through its 6 Te, Sc shares edges with 6 Na and 6 Y, and corners with 6 Na.", "No moments survive from a start with parallel spins.", "Whether the band gap is direct is left open, since the calculated cell is nearly 4 copies of a smaller one, whose bands it folds together."], "on_the_method": {"known_error": "On compounds with a large volume per atom in our tests, it missed measured formation enthalpies by 0.06 eV per atom and volumes by 1.7% on average. Its competing phases and elements may have used any of our builds. Put on one zero, their energies agreed within 0.13 meV per atom in nine of ten, but about one magnetic run in fifty ended in another state."}}, "run_times": {"relaxation_and_ground_state": ["The learned potential PET-MAD, first guess at the structure, which DFT may not use (16 atoms): 17 s on 4 vCPUs (AMD EPYC).", "r²SCAN+rVV10 single point, 2 runs (16 atoms): 12 s (16 k-points) and 27 s (25 k-points, spin-polarised) on 4 vCPUs (Intel Xeon).", "r²SCAN+rVV10 single point (16 atoms, 108 k-points): 11 s on 16 vCPUs (Intel Xeon).", "r²SCAN+rVV10 relaxation (16 atoms, 25 k-points, 5 steps): 10 s on 16 vCPUs (Intel Xeon).", "r²SCAN+rVV10 single point with band energies (16 atoms, 25 k-points, bands at 35 k-points): 17 s on 16 vCPUs (Intel Xeon).", "r²SCAN+rVV10 single point with band energies (16 atoms, 25 k-points, bands at 3 k-points): 15 s on 4 vCPUs (Intel Xeon).", "r²SCAN+rVV10+SOC single point with band energies, 2 runs (16 atoms, 16 k-points): 13 s (with a search for the band edges over many further k-points) and 21 s (bands at 8 k-points) on 16 vCPUs (Intel Xeon).", "Together these used 24 vCPU-minutes."]}}